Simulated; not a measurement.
{"formula": "CuAuSi", "space_group": "Fmmm", "property": "relaxed structure and formation energy", "method": {"name": "r²SCAN", "program": "dft", "known_error": "On alloys and other crystals with few anions or none in our tests, it missed measured formation enthalpies by 0.05 eV per atom and volumes by 1.5% on average. Its competing phases and elements may have used any of our builds. Put on one zero, their energies agreed within 0.13 meV per atom in nine of ten, but about one magnetic run in fifty ended in another state."}, "notes": ["A learned potential took the relaxation's first steps, and DFT finished it. No distortion of lower symmetry was looked for, except any that an order of spins or orbitals brings, so the crystal may be unstable against one.", "The values with spin–orbit coupling rest on a further run, with no atom moved. All the others leave it out.", "The hull is built from a list of measured and predicted phases of these elements, in the same method. Most of those were relaxed by a learned potential and then loosely by DFT, which in a few left the potential's cell as it was.", "In our tests the cohesive energies of 22 transition metals missed by 0.4 eV per atom on average, and a compound carries its elements' errors in proportion.", "The states at the Fermi level are averaged over about 0.1 eV.", "The formation energy is relative to fcc Cu, fcc Au and diamond Si.", "Our list of phases has no other structure of this formula, so none was compared."], "structure": {"cell": {"a": 4.69, "b": 6.826, "c": 11.856}, "sites": [["Cu", "8e", 0.25, 0.25, 0], ["Au", "8i", 0, 0, 0.1776], ["Si", "8i", 0, 0, 0.3917]], "relaxed_in": "r²SCAN", "before_relaxation": {"source": "a calculated one from the Alexandria database", "space_group": "Fmmm", "cell": {"a": 4.782, "b": 6.815, "c": 11.954}, "sites": [["Cu", "8e", 0.25, 0.25, 0], ["Au", "8i", 0, 0, 0.1761], ["Si", "8i", 0, 0, 0.3905]]}}, "values": {"formation_energy_eV_per_atom": -0.006, "energy_above_hull_meV_per_atom": 36, "cohesive_energy_eV_per_atom": 4.0, "band_gap_eV": 0.0, "states_at_fermi_level_per_eV_per_atom": 0.15, "unenhanced_sommerfeld_coefficient_mJ_per_K2_per_mol_of_atoms": 0.34, "density_g_per_cm3": 10.1, "volume_Å3_per_atom": 15.81, "magnetic_order": "none", "formation_energy_with_spin_orbit_eV_per_atom": -0.012, "band_gap_with_spin_orbit_eV": 0.0, "states_at_fermi_level_with_spin_orbit_per_eV_per_atom": 0.15, "dimensions_of_bonding": 3, "is_polar": false, "nearest_neighbours_Å": {"Cu–Cu": 2.34, "Cu–Si": 2.44, "Au–Si": 2.48}, "neighbours": {"Cu": "2 Cu at 2.34 Å, 4 Si at 2.44 Å and 4 Au at 2.95 Å", "Au": "3 Si (2 at 2.48 and 1 at 2.54 Å), 2 Au at 2.91 Å and 4 Cu at 2.95 Å", "Si": "4 Cu at 2.44 Å, 3 Au (2 at 2.48 and 1 at 2.54 Å) and 1 Si at 2.57 Å"}, "lowest_mixture_of_other_formulas": [{"formula": "Au4Si", "space_group": "I-42m", "share_of_atoms": 0.417, "formation_energy_eV_per_atom": -0.019, "structure_is_from": "OQMD"}, {"formula": "Cu4Si", "space_group": "P2_13", "share_of_atoms": 0.417, "formation_energy_eV_per_atom": -0.081, "structure_is_from": "our own calculations"}, {"formula": "Si", "share_of_atoms": 0.167}], "energy_above_that_mixture_meV_per_atom": 36}, "notes_on_the_results": {"notes": ["No lower state came from starting with parallel spins."]}, "run_times": {"relaxation_and_ground_state": ["The learned potential PET-MAD, first guess at the structure, which DFT may not use (6 atoms): 13 s on 4 vCPUs (Intel Xeon).", "r²SCAN single point, 5 runs (6 atoms): from 8 s (300 k-points, light settings) to 17 s (1,008 k-points) on 4 vCPUs (AMD EPYC), summing to 60 s.", "r²SCAN relaxation (6 atoms, 384 k-points, 6 steps): 18 s on 4 vCPUs (AMD EPYC).", "r²SCAN relaxation (6 atoms, 1,008 k-points, 4 steps): 11 s on 16 vCPUs (AMD EPYC).", "r²SCAN single point with band energies (6 atoms, 504 k-points, bands at 374 k-points): 13 s on 16 vCPUs (AMD EPYC).", "r²SCAN single point with density of states (6 atoms, 180 k-points, 1,440-point k-mesh for the density of states): 17 s on 4 vCPUs (AMD EPYC).", "r²SCAN+SOC single point with density of states (6 atoms, 180 k-points, 1,440-point k-mesh for the density of states): 17 s on 16 vCPUs (AMD EPYC).", "Together these used 18 vCPU-minutes."]}}